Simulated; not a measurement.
{"formula": "Mg2Cr2O7", "space_group": "P-1", "property": "band gap and magnetic moments under pressure", "method": {"name": "r²SCAN+U (U = 1 eV on Cr), from cells of slightly less and more volume with the shape and atoms relaxed, at 0 K", "program": "dft", "known_error": "In our tests of r²SCAN on nine mostly stiff crystals without moments, the gap's dE/d ln V was on average 1.0 eV from the measured one and its dE/dP 7 meV per GPa, though a soft crystal's error per GPa can be many times that, and those tests say nothing of a magnet's slopes."}, "notes": ["The remaining notes are on the crystal's structure and ground state.", "r²SCAN+U can choose the wrong magnetic order, or give one to a crystal that really has none."], "caution": "Some of these results are doubtful; see the notes after them.", "values": {"gap_slope_with_pressure_meV_per_GPa": -8.7, "gap_slope_with_log_volume_eV": 0.78, "least_direct_gap_slope_with_log_volume_eV": 0.83, "log_moment_slope_with_log_volume": 0.02, "hydrostatic_bulk_modulus_GPa": 90.4}, "structure": {"cell": {"a": 4.9, "b": 5.409, "c": 10.525, "alpha": 103.39, "beta": 101.01, "gamma": 97.87}, "sites": [["Mg", "2i", 0.0089, 0.2836, 0.0814], ["Mg", "2i", 0.0768, 0.2927, 0.588], ["Cr", "2i", 0.3403, 0.3202, 0.8789], ["Cr", "2i", 0.4654, 0.1408, 0.3544], ["O", "2i", 0.1149, 0.4623, 0.7774], ["O", "2i", 0.1725, 0.0724, 0.9269], ["O", "2i", 0.2089, 0.064, 0.4316], ["O", "2i", 0.2678, 0.6325, 0.5418], ["O", "2i", 0.2874, 0.5657, 0.0378], ["O", "2i", 0.3408, 0.2512, 0.2331], ["O", "2i", 0.4098, 0.1219, 0.7049]], "relaxed_in": "r²SCAN+U (U = 1 eV on Cr)", "starting_structure": "a guess, made by putting other elements into another crystal's structure, and relaxing or resizing it with learned potentials"}, "ground_state": {"method": "r²SCAN+U", "program": "dft", "energy_above_hull_meV_per_atom": 47, "band_gap_eV": 0.41, "magnetic_order": "ferromagnetic", "kind_of_order_is_decided_in_this_method": false}, "notes_on_the_results": {"notes": ["With 2% less and more volume (steps of 0.02 in ln V), and the shape and atoms relaxed, in the same magnetic order, the pressure changes by +1.87 and −1.74 GPa, which is a bulk modulus of 90.4 GPa. Each 1% of volume changes a by 0.30%, b by 0.41% and c by 0.34%, and the angles too.", "The r²SCAN+U gap changes by −12 meV when squeezed and by +19 meV when stretched, so dE/d ln V is 0.78 eV and dE/dP is −8.7 meV per GPa. The two sides differ, so that slope is rough.", "The least direct gap changes by −13 meV when squeezed and by +20 meV when stretched, so its dE/d ln V is 0.83 eV and its dE/dP is −9.2 meV per GPa.", "The integral of the spin density's size, which is 0.22 μB per atom, changes by −0.04% when squeezed and by +0.04% when stretched, so d ln m/d ln V is 0.02. The net moment doesn't change.", "A slope of under 1 eV in the volume is within the method's error, so even its sign is unsure.", "The remaining notes are on the crystal's structure and ground state.", "The magnetic order is undecided, since the lowest states are too close to rank with confidence.", "The gap depends on the order: in r²SCAN+U and on the same k-points, another state, with opposed spins and no net moment, has a gap that is 0.06 eV wider.", "In our tests on oxides of tetravalent or pentavalent Cr, so narrow a gap in r²SCAN with a U was typically a quarter of HSE06's. So it may be several times too narrow, though the only one that we could set against measurement was too wide."]}, "run_times": {"this_property": ["r²SCAN+U relaxation in a fixed cell, 9 runs (22 atoms, 168 k-points, spin-polarised): from 65 s (4 steps) to 2.0 min (6 steps) on 16 vCPUs (AMD EPYC), summing to 14 min.", "r²SCAN+U single point with band energies, 3 runs (22 atoms, 168 k-points, bands at 76 k-points, spin-polarised): 35 to 45 s each on 16 vCPUs (AMD EPYC), summing to 2.0 min.", "Together these used 4.3 vCPU-hours."]}}